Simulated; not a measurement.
{"formula": "Ti6RuSi2", "space_group": "P-62m", "property": "relaxed structure and formation energy", "method": {"name": "r²SCAN", "program": "dft", "known_error": "On alloys and other crystals with few anions or none in our tests, it missed measured formation enthalpies by 0.05 eV per atom and volumes by 1.5% on average. Its competing phases and elements may have used any of our builds. Put on one zero, their energies agreed within 0.13 meV per atom in nine of ten, but about one magnetic run in fifty ended in another state."}, "notes": ["The hull is built from a list of measured and predicted phases of these elements, in the same method. Most of those were relaxed by a learned potential and then loosely by DFT, which in a few left the potential's cell as it was.", "In our tests the cohesive energies of 22 transition metals missed by 0.4 eV per atom on average, and a compound carries its elements' errors in proportion.", "The states at the Fermi level are averaged over about 0.1 eV.", "A label such as Ti1 counts that element's sites, in the structure's order.", "The formation energy is relative to ω-Ti (lower in r²SCAN than its usual form), hcp Ru and diamond Si.", "Our list of phases has no other structure of this formula, so none was compared."], "caution": "Some of these results are doubtful; see the notes after them.", "values": {"formation_energy_eV_per_atom": -0.559, "energy_above_hull_meV_per_atom": 109, "cohesive_energy_eV_per_atom": 5.42, "band_gap_eV": 0.0, "states_at_fermi_level_per_eV_per_atom": 0.92, "unenhanced_sommerfeld_coefficient_mJ_per_K2_per_mol_of_atoms": 2.16, "density_g_per_cm3": 5.23, "volume_Å3_per_atom": 15.66, "magnetic_order": "antiferromagnetic", "kind_of_order_is_decided_in_this_method": false, "net_moment_μB_per_formula_unit": 0.0, "dimensions_of_bonding": 3, "is_polar": false, "nearest_neighbours_Å": {"Ti–Ru": 2.48, "Ti–Si": 2.69}, "neighbours": {"Ti1": "4 Si at 2.69 Å, 8 Ti (2 at 2.83, 4 at 3.02 and 2 at 3.10 Å) and 1 Ru at 2.94 Å", "Ti2": "2 Ru at 2.48 Å, 2 Si at 2.69 Å and 10 Ti at 2.83 to 3.36 Å", "Ru": "9 Ti (6 at 2.48 and 3 at 2.94 Å) and 2 Ru at 3.10 Å", "Si": "9 Ti at 2.69 Å"}, "shortest_distances_of_other_pairs_Å": {"Si–Si": 3.1}, "lowest_mixture_of_other_formulas": [{"formula": "Ti2Si", "space_group": "I4/mcm", "share_of_atoms": 0.667, "formation_energy_eV_per_atom": -0.714, "structure_is_by_analogy": true}, {"formula": "Ti3Ru2", "space_group": "I4/mmm", "share_of_atoms": 0.222, "formation_energy_eV_per_atom": -0.688, "structure_is_from": "our own calculations"}, {"formula": "Ti4Ru", "space_group": "R-3m", "share_of_atoms": 0.111, "formation_energy_eV_per_atom": -0.348, "structure_is_by_analogy": true}], "energy_above_that_mixture_meV_per_atom": 109}, "structure": {"cell": {"a": 7.25, "c": 3.097}, "sites": [["Ti", "3f", 0.4054, 0, 0], ["Ti", "3g", 0.7321, 0, 0.5], ["Ru", "1a", 0, 0, 0], ["Si", "2d", "1/3", "2/3", 0.5]], "relaxed_in": "r²SCAN", "before_relaxation": {"source": "a guess, made by putting other elements into a structure that a learned potential had relaxed, and scaling its cell", "space_group": "P-62m", "cell": {"a": 7.325, "c": 3.149}, "sites": [["Ti", "3f", 0.3822, 0, 0], ["Ti", "3g", 0.754, 0, 0.5], ["Ru", "1a", 0, 0, 0], ["Si", "2d", "1/3", "2/3", 0.5]]}}, "notes_on_the_results": {"notes": ["DFT reaches this structure both by itself and after a learned potential has taken the relaxation's first steps. No distortion of lower symmetry was looked for, except any that an order of spins or orbitals brings, so the crystal may be unstable against one.", "The magnetic order is undecided, since the lowest states are too close to rank with confidence. DFT often gives a metal weak moments that the real one lacks, so this one's may not be real."]}, "run_times": {"relaxation_and_ground_state": ["The learned potential PET-MAD, first guess at the structure, which DFT may not use (9 atoms): 8 s on 4 vCPUs (AMD EPYC).", "r²SCAN single point, 12 runs (9 atoms): from 8 s (275 k-points, light settings) to 26 s (128 k-points, spin-polarised) on 4 vCPUs (AMD EPYC), summing to 3.2 min.", "r²SCAN single point, 5 runs (spin-polarised): from 14 s (9 atoms, 275 k-points, light settings) to 53 s (18 atoms, 392 k-points) on 16 vCPUs (AMD EPYC), summing to 2.5 min.", "r²SCAN relaxation, 2 runs (9 atoms, 324 k-points, spin-polarised): 23 s (8 steps) and 29 s (9 steps) on 16 vCPUs (AMD EPYC).", "r²SCAN relaxation, 2 runs (9 atoms): 16 s (300 k-points, 2 steps) and 18 s (144 k-points, 6 steps) on 4 vCPUs (AMD EPYC).", "r²SCAN single point with band energies (18 atoms, 392 k-points, bands at 184 k-points, spin-polarised): 1.7 min on 16 vCPUs (AMD EPYC).", "Together these used 96 vCPU-minutes."]}}